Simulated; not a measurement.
{"formula": "MoPt12In3", "space_group": "P4/mmm", "property": "electric field gradients and quadrupole couplings", "method": {"name": "r²SCAN", "program": "dft", "known_error": "These runs use the DFT code's usual PAW data, as the ground state did."}, "notes": ["The gradients are for atoms at rest. Vzz is the tensor's principal value of largest size. A coupling is the size of eQVzz/h, for the isotope's tabulated quadrupole moment Q (Stone, IAEA, INDC(NDS)-0833, 2021). A site's number counts its element's sites in the structure's order.", "Spin–orbit coupling is left out, which can move the gradients at and beside Pt and In. In our tests it moved some heavy elements' by next to nothing, and Bi's in Bi₂Se₃ by over half.", "At Mo, In1 and In2, a coarser mesh of k-points may change the gradient by up to a quarter, or by 0.04 × 10²¹ V/m² where it is small.", "The gradients are those of the magnetic state, whose order, uneven filling of the orbitals or slight distortion can give a site a gradient or an asymmetry that the structure's symmetry forbids. Where it makes a site's atoms differ, the largest is given. An NQR line leaves out the hyperfine field of that order, which would split it.", "The remaining notes are on the crystal's structure and ground state.", "r²SCAN can give a metal moments that are too large, or that the real one lacks, and can choose the wrong order."], "caution": "Some of these results are doubtful; see the notes after them.", "values": {"sites": {"Mo": {"Vzz_1e21_V_per_m2": -0.57, "asymmetry": 0.0, "isotope": "95Mo", "quadrupole_coupling_size_MHz": 0.305, "highest_NQR_line_MHz": 0.091}, "Pt1": {"Vzz_1e21_V_per_m2": -6.25, "asymmetry": 0.0, "Vzz_axis": "along c"}, "Pt2": {"Vzz_1e21_V_per_m2": -9.04, "asymmetry": 0.0, "Vzz_axis": "along c"}, "Pt3": {"Vzz_1e21_V_per_m2": -11.1, "asymmetry": 0.0, "Vzz_axis": "along c"}, "Pt4": {"Vzz_1e21_V_per_m2": -10.2, "asymmetry": 0.17, "Vzz_axis": "at right angles to c"}, "Pt5": {"Vzz_1e21_V_per_m2": -11.1, "asymmetry": 0.18, "Vzz_axis": "at right angles to c"}, "In1": {"Vzz_1e21_V_per_m2": 0.19, "asymmetry": 0.0, "isotope": "115In", "quadrupole_coupling_size_MHz": 3.59, "highest_NQR_line_MHz": 0.598}, "In2": {"Vzz_1e21_V_per_m2": 1.1, "asymmetry": 0.0, "isotope": "115In", "quadrupole_coupling_size_MHz": 20.6, "highest_NQR_line_MHz": 3.43}}}, "structure": {"cell": {"a": 3.995, "c": 15.989}, "sites": [["Mo", "1a", 0, 0, 0], ["Pt", "1c", 0.5, 0.5, 0], ["Pt", "1d", 0.5, 0.5, 0.5], ["Pt", "2h", 0.5, 0.5, 0.2455], ["Pt", "4i", 0, 0.5, 0.1175], ["Pt", "4i", 0, 0.5, 0.3741], ["In", "1b", 0, 0, 0.5], ["In", "2g", 0, 0, 0.2508]], "relaxed_in": "r²SCAN", "starting_structure": "a calculated one from the Alexandria database"}, "ground_state": {"method": "r²SCAN", "program": "dft", "energy_above_hull_meV_per_atom": 0, "magnetic_order": "ferromagnetic", "kind_of_order_is_decided_in_this_method": false}, "notes_on_the_results": {"notes": ["At Pt1, a coarser mesh of k-points changes the gradient by 10%.", "By Löwdin's projections in the DFT code, Pt3's d orbitals hold 9.06 electrons, and dxy + dx²−y² − (dxz + dyz)/2 − dz² is +0.05, with z along the axis of Vzz; Pt4's d orbitals hold 8.96 electrons, and dxy + dx²−y² − (dxz + dyz)/2 − dz² is −0.01, with z along the axis of Vzz; Pt5's d orbitals hold 9.03 electrons, and dxy + dx²−y² − (dxz + dyz)/2 − dz² is +0.05, with z along the axis of Vzz. These counts move charge from anions to cations, so they compare only between sites with like neighbours, and to about 0.03 electron. A positive imbalance makes Vzz more positive, but uneven p orbitals, which aren't counted, often outweigh it.", "The gradient at Pt1, Pt2, Pt3, Pt4 and Pt5 is what is left of large parts that cancel.", "We haven't compared a gradient at Pt1, Pt2, Pt3, Pt4 and Pt5 with measurement, so the known error doesn't cover it.", "The remaining notes are on the crystal's structure and ground state.", "The magnetic order is undecided, since the lowest states are too close to rank with confidence."]}, "run_times": {"this_property": ["r²SCAN single point with electric field gradients (16 atoms, 726 k-points, spin-polarised): 1.9 min on 16 vCPUs (Intel Xeon).", "r²SCAN single point with electric field gradients on a coarser k-mesh as a check (16 atoms, 324 k-points, spin-polarised): 2.0 min on 4 vCPUs (Intel Xeon).", "r²SCAN single point (16 atoms, 1,152 k-points, spin-polarised): 2.4 min on 16 vCPUs (AMD EPYC).", "Together these used 78 vCPU-minutes."]}}